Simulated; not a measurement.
{"formula": "K2PbCrCl6", "space_group": "P-1", "property": "band gap", "method": {"name": "HSE06, without phonons or spin–orbit coupling, but for the values that name the coupling", "program": "dft", "known_error": "In our tests on 44 magnetic insulators of 3d metals, HSE06 missed the measured gap, mostly an edge of absorption, by 0.7 eV on average, and was usually too wide."}, "notes": ["Whether the gap is direct is judged in the zone of the magnetic cell, which is twice as large as the crystal's primitive cell and folds its bands.", "Excitations within a partly filled d shell can absorb light far below this gap.", "That is with the moments along c, and is only an estimate, since a magnet's band edges may be other states in the two methods.", "The remaining notes are on the crystal's structure and ground state.", "r²SCAN+U+rVV10 can choose the wrong magnetic order, or give one to a crystal that really has none.", "With a U, an order of the d orbitals can distort a crystal far more than it really does."], "values": {"band_gap_eV": 2.78, "gap_type": "indirect, but nearly direct", "least_direct_gap_eV": 2.79, "band_gap_with_spin_orbit_eV": 2.71, "sizes_of_the_largest_moments_within_atomic_spheres_μB": {"Cr": 3.44}}, "structure": {"cell": {"a": 6.902, "b": 7.317, "c": 7.406, "alpha": 119.15, "beta": 116.66, "gamma": 90.93}, "sites": [["K", "2i", 0.248, 0.7268, 0.4875], ["Pb", "1a", 0, 0, 0], ["Cr", "1e", 0.5, 0.5, 0], ["Cl", "2i", 0.1807, 0.3363, 0.9769], ["Cl", "2i", 0.2401, 0.3068, 0.5086], ["Cl", "2i", 0.377, 0.8247, 0.0651]], "relaxed_in": "r²SCAN+U+rVV10 (U = 1 eV on Cr)", "starting_structure": "a calculated one from the Alexandria database"}, "ground_state": {"method": "r²SCAN+U+rVV10", "program": "dft", "energy_above_hull_meV_per_atom": 51, "band_gap_eV": 1.32, "band_gap_with_spin_orbit_eV": 1.25, "magnetic_order": "antiferromagnetic"}, "notes_on_the_results": {"notes": ["The gap with spin–orbit coupling is HSE06's, less the 0.07 eV that the coupling takes from the gap in r²SCAN+U+rVV10 on this structure.", "The remaining notes are on the crystal's structure and ground state.", "The crystal's relaxation began in space group R-3 with 10 atoms in the primitive cell, and didn't keep that symmetry."]}, "run_times": {"this_property": ["HSE06 single point with band energies (20 atoms, 18 k-points, bands at 6 k-points, spin-polarised): 59 s on 32 vCPUs (Intel Xeon)."]}}